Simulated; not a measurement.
{"formula": "Ba2Si5N8", "space_group": "Pmn2_1", "property": "point defect", "of": {"defect": "P on Si's site", "site": ["Si", "2a", 0, 0.9475, 0.6903]}, "method": {"name": "HSE06 supercell at one k-point, with the atoms held where r²SCAN left them after a search in PBEsol, and corrected for its size", "program": "VASP 6.6.1, with our DFT code for the band gap and the permittivities, and pydefect 0.10.1 for the correction"}, "notes": ["Only the nearest neighbours are listed, so longer bonds may be left out.", "The remaining notes are on the crystal's structure and ground state.", "The gap in r²SCAN is typically 20 to 30% too narrow, by our tests."], "caution": "Some of these results are doubtful; see the notes after them.", "structure": {"cell": {"a": 5.784, "b": 6.968, "c": 9.387}, "sites": [["Ba", "2a", 0, 0.1201, 0], ["Ba", "2a", 0, 0.1442, 0.3676], ["Si", "2a", 0, 0.5804, 0.9072], ["Si", "2a", 0, 0.6001, 0.4712], ["Si", "2a", 0, 0.9475, 0.6903], ["Si", "4b", 0.2493, 0.6639, 0.1887], ["N", "2a", 0, 0.4235, 0.6031], ["N", "2a", 0, 0.5818, 0.0973], ["N", "2a", 0, 0.8014, 0.8386], ["N", "2a", 0, 0.8242, 0.5327], ["N", "4b", 0.2383, 0.0947, 0.6982], ["N", "4b", 0.2469, 0.554, 0.3611]], "relaxed_in": "r²SCAN", "starting_structure": "a calculated one from the Materials Project"}, "values": {"host_band_gap_eV": 4.13, "stable_charges": [1, 0], "transition_levels": [{"charges": "+1/0", "above_valence_band_eV": 3.94, "below_conduction_band_eV": 0.19, "kind": "shallow donor"}]}, "ground_state": {"method": "r²SCAN", "program": "our DFT code", "energy_above_hull_meV_per_atom": 0, "magnetic_order": "none"}, "notes_on_the_results": {"notes": ["Charges from +1 to −1 were calculated, in a supercell of 120 atoms whose images lie 11.7 Å apart. There, at one mean-value k-point, away from Γ, VASP relaxed 14 defect structures with PBEsol, and then, with r²SCAN, the best at each charge that the defect held. A relaxation stops, often at its first step in the second functional, once it is predicted to gain under 4 meV more in the first or 8 meV in the second, and that gain is counted. One that runs out of steps may have up to 50 meV left. The size correction (after Kumagai and Oba) uses a static permittivity of 10.2 to 12.2 by axis. Of three sites it is on the one that is lowest at a charge of +1, by 1.00 and 1.04 eV in PBEsol. Its other charges were started only there, and on another site its levels may differ. Of the four sites that Si has, only three were calculated.", "VASP then ran HSE06 on three of the defect's structures and on the perfect cell, with the atoms held. Those are the states that were stable in r²SCAN or might become so, and the hybrid hasn't tested any other charge. The valence-band top is the perfect cell's highest level, moved by r²SCAN's step from its k-point to the true top, and the gap of 4.1 eV is HSE06's by our DFT code.", "As the Fermi level rises through the gap, the defect's charge goes from +1 to 0. (+1/0) is shallow: no deeper state of its electron was found, and a hydrogen-like model with a calculated band mass of 1.8 free-electron masses binds it by roughly 0.19 eV. No negative state was found to be stable in the gap (though the crossing (+1/−1) lies only 0.01 eV inside the conduction band).", "Counting from the valence-band top, the study from r²SCAN's energies, in the same gap, has (+1/0) shallow, about 0.19 eV from the conduction-band bottom by a hydrogen-like model.", "At a charge of +1, it has 4 N at 1.64 Å, where Si had 4 N at 1.72 Å.", "In HSE06 some of the charge is in a band at a charge of 0, so that state is left out.", "These further numbers aren't settled. A state at a charge of 0 isn't counted, since some of the charge is in a band. If it is counted, then by HSE06's own states, at +1, 0 and −1, (+1/0) lies 0.30 eV below the conduction-band bottom. The energy of so spread an electron depends on the cell. At its one k-point, the perfect crystal's lowest empty level lies 0.00 eV above the conduction-band bottom, and the electron gains up to 0.09 eV by exchange with itself.", "A shallow level's depth isn't the hybrid's own, since the model takes its mass and permittivity from the study in r²SCAN. HSE06 often makes so wide a gap too narrow, by a few tenths of an eV or, in the widest, by over 2 eV, so levels may lie further from one edge or both than is given, and one just inside the true gap may be missed."], "on_the_method": {"known_error": "Twenty donors' levels were 0.13 eV from measured ones on average, but the eight deeper than 0.1 eV were 0.3 off and the worst 1.2."}}, "run_times": {"this_property": ["Our DFT code, r²SCAN single point (30 atoms, 24 k-points): 14 s on 4 vCPUs (AMD EPYC).", "Our DFT code, HSE06 single point with band energies (30 atoms, 18 k-points, bands at 2 k-points): 1.9 min on 16 vCPUs (AMD EPYC).", "Our DFT code, r²SCAN single point with band energies (30 atoms, 75 k-points, bands at 4 k-points): 9 s on 16 vCPUs (AMD EPYC).", "Our DFT code, r²SCAN DFPT Γ-point phonons, permittivity and Born charges with their ground state (30 atoms, 24 k-points, further k-points of its own for the field's response): 82 s on 16 vCPUs (AMD EPYC).", "pydefect, finite-size charge corrections, 18 runs: 2 to 4 s each on 4 vCPUs, summing to 52 s.", "Its runs, timed or not, include those on the perfect crystal, and the semilocal search for the defect's structures."]}}